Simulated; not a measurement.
{"formula": "Y2ZrS5", "space_group": "Pnma", "property": "relaxed structure and formation energy", "method": {"name": "r²SCAN", "program": "dft", "known_error": "On compounds other than oxides and halides in our tests, it missed measured formation enthalpies by 0.06 eV per atom and volumes by 1.6% on average. Its competing phases and elements may have used any of our builds. Put on one zero, their energies agreed within 0.13 meV per atom in nine of ten, but about one magnetic run in fifty ended in another state."}, "notes": ["A learned potential took the relaxation's first steps, and DFT finished it. No distortion of lower symmetry was looked for, except any that an order of spins or orbitals brings, so the crystal may be unstable against one.", "The hull is built from a list of measured and predicted phases of these elements, in the same method. Most of those were relaxed by a learned potential and then loosely by DFT, which in a few left the potential's cell as it was.", "In our tests the cohesive energies of 22 transition metals missed by 0.4 eV per atom on average, and a compound carries its elements' errors in proportion.", "A label such as S1 counts that element's sites, in the structure's order.", "The formation energy is relative to hcp Y (ferromagnetic in r²SCAN, unlike the real metal; the moments lower that metal by about 40 meV per Y atom), ω-Zr (lower in r²SCAN than its usual form) and orthorhombic S₈.", "Our list of phases has no other structure of this formula, so none was compared.", "The gap in r²SCAN is typically 20 to 30% too narrow, by our tests."], "values": {"formation_energy_eV_per_atom": -2.18, "energy_above_hull_meV_per_atom": 0, "cohesive_energy_eV_per_atom": 5.77, "band_gap_eV": 1.57, "gap_is_direct": true, "least_direct_gap_eV": 1.57, "density_g_per_cm3": 4.36, "volume_Å3_per_atom": 20.42, "magnetic_order": "none", "dimensions_of_bonding": 3, "is_polar": false, "nearest_neighbours_Å": {"Zr–S": 2.52, "Y–S": 2.81}, "neighbours": {"Y": "8 S at 2.81 to 2.99 Å", "Zr": "7 S at 2.52 to 2.71 Å", "S1": "1 Zr at 2.62 Å and 4 Y (2 at 2.81 and 2 at 2.86 Å)", "S2": "1 Zr at 2.71 Å and 4 Y (2 at 2.86 and 2 at 2.99 Å)", "S3": "1 Zr at 2.70 Å and 4 Y (2 at 2.86 and 2 at 2.88 Å)", "S4": "2 Zr at 2.52 and 2.66 Å and 2 Y at 2.81 and 2.83 Å"}, "shortest_distances_of_other_pairs_Å": {"Y–Y": 3.84}, "lowest_mixture_of_other_formulas": [{"formula": "Y2S3", "space_group": "Ia-3", "share_of_atoms": 0.625, "formation_energy_eV_per_atom": -2.408, "structure_is_by_analogy": true}, {"formula": "ZrS2", "space_group": "P-3m1", "share_of_atoms": 0.375, "formation_energy_eV_per_atom": -1.793, "structure_is_from": "the Materials Project"}], "energy_above_that_mixture_meV_per_atom": -3}, "structure": {"cell": {"a": 11.599, "b": 7.752, "c": 7.267}, "sites": [["Y", "8d", 0.1791, 0.0026, 0.0201], ["Zr", "4c", 0.494, 0.25, 0.0774], ["S", "4c", 0.208, 0.25, 0.3084], ["S", "4c", 0.3186, 0.25, 0.8305], ["S", "4c", 0.497, 0.25, 0.4487], ["S", "8d", 0.0949, 0.0366, 0.6597]], "relaxed_in": "r²SCAN", "before_relaxation": {"source": "a calculated one from the Materials Project", "space_group": "Pnma", "cell": {"a": 11.585, "b": 7.756, "c": 7.263}, "sites": [["Y", "8d", 0.1791, 0.0025, 0.0214], ["Zr", "4c", 0.4938, 0.25, 0.0775], ["S", "4c", 0.2082, 0.25, 0.3096], ["S", "4c", 0.3183, 0.25, 0.8315], ["S", "4c", 0.4973, 0.25, 0.4488], ["S", "8d", 0.0944, 0.0367, 0.6605]]}}, "notes_on_the_results": {"notes": ["Through its 8 S, Y shares faces with 4 Y, edges with 1 Y and 4 Zr, and corners with 6 Y and 2 Zr. Through its 7 S, Zr shares edges with 8 Y and 2 Zr, and corners with 4 Y.", "The Y₂S₃ in the mixture lies 9 meV per atom below a measured form, which is in space group P2_1/m (COD 4030479).", "The relaxed crystal is itself among the listed phases, one from the Materials Project, and the Materials Project or the COD lists a sample in its space group.", "No moments survive from a start with parallel spins.", "The band gap is direct, at Γ."]}, "run_times": {"relaxation_and_ground_state": ["The learned potential PET-MAD, first guess at the structure, which DFT may not use (32 atoms): 12 s on 4 vCPUs (AMD EPYC).", "r²SCAN single point, 2 runs (32 atoms): 12 s (18 k-points, spin-polarised) and 13 s (72 k-points) on 16 vCPUs (AMD EPYC).", "r²SCAN relaxation (32 atoms, 18 k-points, 5 steps): 12 s on 16 vCPUs (AMD EPYC).", "r²SCAN single point with band energies (32 atoms, 18 k-points, bands at 54 k-points): 21 s on 16 vCPUs (AMD EPYC).", "r²SCAN single point with band energies (32 atoms, 18 k-points, bands at 4 k-points): 15 s on 4 vCPUs (AMD EPYC).", "Together these used 17 vCPU-minutes."]}}